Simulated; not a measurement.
{"title": "The resistivity that dilute Mg adds to CuAl", "method": "Plane-wave PAW DFT in our DFT code, at 570 eV with a Fermi–Dirac smearing of 0.1 eV. In a small cell of 80 sites, r²SCAN relaxed each defect from one or more shaken starts with no symmetry, and the lowest end was searched for lower electronic and magnetic states in each functional but LAK, which is run without spin, and only where r²SCAN finds no moment. A moment that gains under 0.01 eV is dropped. That form, and up to two within 0.2 eV of it, were then relaxed with their symmetry held in a large cell of 240 sites at the crystal's own lattice, which chose between them. The resistivity is that of a lone defect in the infinite metal, to all orders in the large cell's self-consistent potential (on 3×3×3 k-points), and is averaged over its equivalent sites and orientations. One at.% is one defect for each 100 of the crystal's atoms. PBEsol, RPBE and LAK take the same structure, scaled to their own volume of the crystal. It's the cold, dilute limit, with no phonons, clusters or Kondo effect, and with no spin–orbit coupling unless that is named.", "our tests": "In our r²SCAN tests on about ten symmetric defects in six good metals, a denser mesh or a smearing of 0.04 eV changed the resistivity by at most 2%, and a cell of half the size by at most 4% (or 5% for one very weak scatterer). On 28 impurities' places, about twice as many fresh starts of the same kinds found nothing lower by more than about 0.01 eV, but other kinds of start often did. The functionals' spread is no bound on the error. Where H, B, C, N, O, F, P, S, Cl or Ar stands for a host atom, it was also searched from farther off that site. That found a lower form or pair at about one site in five, as their records say. Other guests had that search only in a few roomy hosts. About 600 of the searched sites also had a wider search in VASP, which led to a still lower form or pair at about 4% of them, so some of the rest probably have one too.", "lab check": "This method passed its lab check on elemental metals. The main method differed from the measured residual resistivities of 67 solutes and vacancies, in 12 elemental metals, by 30% on average, where our limit for passing is 35%. The 6 vacancies were off by a factor of 1.6 on average (5 too high), and the 12 solutes in cobalt by a factor of 1.6 on average (11 too low). The worst was a magnetic solute, too low by a factor of 4.9 in r²SCAN, but within a quarter in three other functionals. The main method differed from 6 less certain values, among them Ru's only two, by a factor of 2.3 on average. We found no measurement for Rh, Ir or a compound.", "host": {"formula": "CuAl", "structure": "space group C2/m", "space group": "C2/m (12)", "a, b and c in r²SCAN, Å": [11.977, 4.065, 6.856], "α, β and γ, degrees": [90.0, 124.9, 90.0]}, "defects": [{"defect": "Mg on the Al site 2d", "the added resistivity in the dilute limit, in µΩ·cm per at.%, as a mean over directions": {"r²SCAN": 2.01, "PBEsol": 1.85, "RPBE": 1.83, "LAK": 2.03}, "the methods' range, as % of their mean": 10, "that resistivity along each axis, in r²SCAN": {"a": 2.54, "b": 1.5, "c": 2.0}, "that resistivity from the small cell, in r²SCAN": {"relaxed": 2.03, "with the host's atoms left on their sites": 1.57}, "the relaxed defect, in r²SCAN": {"nearest atoms' distances from it, Å (and those of their sites in the perfect crystal)": ["2 Cu at 2.44 (2.38)", "4 Cu at 2.60 (2.55)", "4 Al at 2.90 (2.87)", "2 Al at 2.91 (2.88)"], "largest move of a host atom, Å": 0.07, "swelling of the crystal at a fixed number of sites, Å³, from the stress": 4.0, "Bader charge, e": 1.57}, "search": {"starts": 1}}, {"defect": "Mg on the Al site 4i (number 1)", "the added resistivity in the dilute limit, in µΩ·cm per at.%, as a mean over directions": {"r²SCAN": 2.09, "PBEsol": 1.9, "RPBE": 1.99, "LAK": 2.09}, "the methods' range, as % of their mean": 9, "that resistivity along each axis, in r²SCAN": {"a": 2.74, "b": 1.61, "c": 1.82}, "that resistivity from the small cell, in r²SCAN": {"relaxed": 2.08, "with the host's atoms left on their sites": 1.71}, "the relaxed defect, in r²SCAN": {"nearest atoms' distances from it, Å (and those of their sites in the perfect crystal)": ["1 Cu at 2.50 (2.38)", "1 Cu at 2.58 (2.56)", "1 Cu at 2.62 (2.53)", "1 Cu at 2.67 (2.59)", "2 Cu at 2.72 (2.68)", "2 Al at 2.89 (2.85)", "2 Al at 2.90 (2.89)", "1 Al at 3.10 (3.12)"], "largest move of a host atom, Å": 0.12, "distance from the site's middle, Å": 0.07, "swelling of the crystal at a fixed number of sites, Å³, from the stress": 3.9, "Bader charge, e": 1.58}, "search": {"starts": 1}}, {"defect": "Mg on the Al site 4i (number 2)", "the added resistivity in the dilute limit, in µΩ·cm per at.%, as a mean over directions": {"r²SCAN": 1.54, "PBEsol": 1.41, "RPBE": 1.45, "LAK": 1.54}, "the methods' range, as % of their mean": 9, "that resistivity along each axis, in r²SCAN": {"a": 1.69, "b": 1.47, "c": 1.33}, "that resistivity from the small cell, in r²SCAN": {"relaxed": 1.54, "with the host's atoms left on their sites": 1.38}, "the relaxed defect, in r²SCAN": {"nearest atoms' distances from it, Å (and those of their sites in the perfect crystal)": ["2 Cu at 2.55 (2.48)", "2 Cu at 2.57 (2.51)", "2 Cu at 2.60 (2.56)", "1 Cu at 2.72 (2.67)", "1 Cu at 2.82 (2.81)", "1 Al at 2.91 (2.87)", "1 Al at 2.93 (2.93)", "1 Al at 3.03 (3.02)"], "largest move of a host atom, Å": 0.07, "swelling of the crystal at a fixed number of sites, Å³, from the stress": 4.1, "Bader charge, e": 1.58}, "search": {"starts": 1}}, {"defect": "Mg on the Cu site 2a", "the added resistivity in the dilute limit, in µΩ·cm per at.%, as a mean over directions": {"r²SCAN": 2.56, "PBEsol": 2.42, "RPBE": 2.26, "LAK": 2.46}, "the methods' range, as % of their mean": 12, "that resistivity along each axis, in r²SCAN": {"a": 2.86, "b": 2.19, "c": 2.48}, "that resistivity from the small cell, in r²SCAN": {"relaxed": 2.15, "with the host's atoms left on their sites": 2.22}, "the relaxed defect, in r²SCAN": {"nearest atoms' distances from it, Å (and those of their sites in the perfect crystal)": ["4 Cu at 2.55 (2.54)", "4 Al at 2.66 (2.50)", "2 Al at 2.76 (2.60)"], "largest move of a host atom, Å": 0.18, "swelling of the crystal at a fixed number of sites, Å³, from the stress": 11.6, "Bader charge, e": 1.54}, "search": {"starts": 1}, "doubts": ["Some of these results are doubtful; see the notes after them."], "notes_on_the_results": {"doubts": ["The small cell's value is 16% lower, so the large one's may not have converged.", "In r²SCAN it lies 0.4 eV above two separate defects, Mg on the Al site 4i (number 1) and Al on the Cu site 2a, so it's probably only metastable against parting into those."]}}, {"defect": "Mg on the Cu site 4i (number 1)", "the added resistivity in the dilute limit, in µΩ·cm per at.%, as a mean over directions": {"r²SCAN": 2.25, "PBEsol": 2.14, "RPBE": 2.02, "LAK": 2.18}, "the methods' range, as % of their mean": 11, "that resistivity along each axis, in r²SCAN": {"a": 2.46, "b": 2.14, "c": 2.03}, "that resistivity from the small cell, in r²SCAN": {"relaxed": 2.2, "with the host's atoms left on their sites": 2.22}, "the relaxed defect, in r²SCAN": {"nearest atoms' distances from it, Å (and those of their sites in the perfect crystal)": ["1 Cu at 2.51 (2.49)", "1 Al at 2.55 (2.46)", "1 Cu at 2.58 (2.47)", "2 Cu at 2.61 (2.59)", "2 Al at 2.64 (2.45)", "1 Al at 2.64 (2.56)", "1 Al at 2.79 (2.64)", "2 Al at 2.83 (2.75)"], "largest move of a host atom, Å": 0.22, "distance from the site's middle, Å": 0.17, "swelling of the crystal at a fixed number of sites, Å³, from the stress": 10.5, "Bader charge, e": 1.54}, "search": {"starts": 1}, "doubts": ["Some of these results are doubtful; see the notes after them."], "notes_on_the_results": {"doubts": ["In r²SCAN it lies 0.4 eV above two separate defects, Mg on the Al site 4i (number 1) and Al on the Cu site 4i (number 1), so it's probably only metastable against parting into those."]}}, {"defect": "Mg on the Cu site 4i (number 2)", "the added resistivity in the dilute limit, in µΩ·cm per at.%, as a mean over directions": {"r²SCAN": 2.07, "PBEsol": 1.95, "RPBE": 1.84, "LAK": 1.99}, "the methods' range, as % of their mean": 12, "that resistivity along each axis, in r²SCAN": {"a": 2.32, "b": 1.91, "c": 1.84}, "that resistivity from the small cell, in r²SCAN": {"relaxed": 2.01, "with the host's atoms left on their sites": 2.51}, "the relaxed defect, in r²SCAN": {"nearest atoms' distances from it, Å (and those of their sites in the perfect crystal)": ["1 Cu at 2.55 (2.53)", "1 Cu at 2.59 (2.52)", "2 Cu at 2.61 (2.59)", "1 Al at 2.64 (2.54)", "2 Al at 2.66 (2.49)", "2 Al at 2.70 (2.63)", "1 Al at 2.74 (2.57)", "1 Al at 2.80 (2.70)", "1 Cu at 3.16 (3.21)"], "largest move of a host atom, Å": 0.19, "distance from the site's middle, Å": 0.12, "swelling of the crystal at a fixed number of sites, Å³, from the stress": 9.6, "Bader charge, e": 1.56}, "search": {"starts": 1}, "doubts": ["Some of these results are doubtful; see the notes after them."], "notes_on_the_results": {"doubts": ["In r²SCAN it lies 0.2 eV above two separate defects, Mg on the Al site 4i (number 1) and Al on the Cu site 4i (number 2), so it's probably only metastable against parting into those."]}}], "where it sits": {"about": "Each place's energy over the lowest one's, in eV, with any host atom that it replaces returned to the crystal. Vibrations are left out, and this doesn't say how much dissolves. The energies depend on the host's chemical potentials, and are given at the two outer bounds, where one of its own point defects costs nothing. A compound that forms a second phase first can stop an eV or more short of either. A functional is left out if those defects lack it, or if in it they would form by themselves. A place that is lowest at both bounds is lowest at any composition, and otherwise these don't settle it.", "at the bound that is rich in Cu": {"on the Al site 2d": {"r²SCAN": 0.21, "PBEsol": 0.2, "RPBE": 0.2}, "on the Al site 4i (number 1)": {"r²SCAN": 0.0, "PBEsol": 0.0, "RPBE": 0.0}, "on the Al site 4i (number 2)": {"r²SCAN": 0.12, "PBEsol": 0.13, "RPBE": 0.1}, "on the Cu site 2a": {"r²SCAN": 1.34, "PBEsol": 1.31, "RPBE": 1.21}, "on the Cu site 4i (number 1)": {"r²SCAN": 1.56, "PBEsol": 1.49, "RPBE": 1.37}, "on the Cu site 4i (number 2)": {"r²SCAN": 1.23, "PBEsol": 1.19, "RPBE": 1.1}}, "at the bound that is rich in Al": {"on the Al site 2d": {"r²SCAN": 0.21, "PBEsol": 0.2, "RPBE": 0.2}, "on the Al site 4i (number 1)": {"r²SCAN": 0.0, "PBEsol": 0.0, "RPBE": 0.0}, "on the Al site 4i (number 2)": {"r²SCAN": 0.12, "PBEsol": 0.13, "RPBE": 0.1}, "on the Cu site 2a": {"r²SCAN": 0.44, "PBEsol": 0.38, "RPBE": 0.41}, "on the Cu site 4i (number 1)": {"r²SCAN": 0.66, "PBEsol": 0.56, "RPBE": 0.57}, "on the Cu site 4i (number 2)": {"r²SCAN": 0.33, "PBEsol": 0.26, "RPBE": 0.3}}, "halfway between those": {"on the Al site 2d": {"r²SCAN": 0.21, "PBEsol": 0.2, "RPBE": 0.2}, "on the Al site 4i (number 1)": {"r²SCAN": 0.0, "PBEsol": 0.0, "RPBE": 0.0}, "on the Al site 4i (number 2)": {"r²SCAN": 0.12, "PBEsol": 0.13, "RPBE": 0.1}, "on the Cu site 2a": {"r²SCAN": 0.89, "PBEsol": 0.84, "RPBE": 0.81}, "on the Cu site 4i (number 1)": {"r²SCAN": 1.11, "PBEsol": 1.03, "RPBE": 0.97}, "on the Cu site 4i (number 2)": {"r²SCAN": 0.78, "PBEsol": 0.72, "RPBE": 0.7}}}, "series": ["The resistivity of Mg in place of an atom in conductors for wiring", "The resistivity of foreign atoms on the Al site 2d of CuAl", "The resistivity of foreign atoms on the Al site 4i (number 1) of CuAl", "The resistivity of foreign atoms on the Al site 4i (number 2) of CuAl", "The resistivity of foreign atoms on the Cu site 2a of CuAl", "The resistivity of foreign atoms on the Cu site 4i (number 1) of CuAl", "The resistivity of foreign atoms on the Cu site 4i (number 2) of CuAl"], "structures, in r²SCAN": {"crystal": {"primitive vectors, Å": [[0.0, -4.0646, 0.0], [-5.9887, 2.0323, 0.0005], [-2.067, 2.0323, -5.6235]], "atoms, Å": ["Al -4.0278 0 -2.8115", "Al -2.0112 -2.0323 -3.0278", "Al -6.0445 2.0323 -2.5952", "Al -1.4504 -2.0323 -0.0246", "Al -6.6052 2.0323 -5.5984", "Cu 0 0 0", "Cu -5.9096 0 -4.2724", "Cu -2.146 0 -1.3506", "Cu -3.792 -2.0323 -1.2823", "Cu -4.2636 2.0323 -4.3407"], "supercell, in primitive vectors": [[4, 1, 1], [-2, 1, 1], [-1, -3, 1]]}, "Mg on the Al site 2d": {"place in the crystal, Å": [-4.028, 0.0, -2.811], "nearest atoms, from there": ["Mg 0 0 0", "Cu -1.902 0 -1.524", "Cu 1.902 0 1.524", "Cu -0.26 -2.063 -1.567", "Cu 0.26 -2.063 1.567", "Cu -0.26 2.063 -1.567", "Cu 0.26 2.063 1.567", "Al -2.023 -2.065 0.193", "Al 2.023 -2.065 -0.193", "Al -2.023 2.065 0.193", "Al 2.023 2.065 -0.193", "Al 0.465 0 -2.871", "Al -0.465 0 2.871", "Al -3.951 0 -0.221", "Al 3.951 0 0.221", "Cu -1.948 2.023 2.796", "Cu -1.948 -2.023 2.796", "Cu 1.948 2.023 -2.796", "Cu 1.948 -2.023 -2.796", "Al 0 -4.06 0", "Al 0 4.06 0", "Al -2.586 -2.036 -2.801", "Al 2.586 -2.036 2.801", "Al -2.586 2.036 -2.801", "Al 2.586 2.036 2.801", "Al -3.403 0 2.779", "Al 3.403 0 -2.779"]}, "Mg on the Al site 4i (number 1)": {"place in the crystal, Å": [-2.011, -2.032, -3.028], "nearest atoms, from there": ["Mg 0.022 0 -0.068", "Cu -1.794 0 1.762", "Cu 2.179 0 -1.332", "Cu -0.144 -2.063 1.703", "Cu -0.144 2.063 1.703", "Cu -2.312 0 -1.36", "Cu -0.046 0 -2.691", "Al -2.034 -2.029 0.23", "Al -2.034 2.029 0.23", "Al 1.977 -2.065 0.438", "Al 1.977 2.065 0.438", "Al 0.536 0 2.99", "Al 1.392 -2.027 -2.549", "Al 1.392 2.027 -2.549", "Al -1.497 2.023 -2.599", "Al -1.497 -2.023 -2.599", "Al 3.95 0 0.229", "Al -0.003 -4.044 0", "Al -0.003 4.044 0", "Al -4.031 0 0.438", "Cu 2.008 -2.029 3.031", "Cu 2.008 2.029 3.031", "Al -2.525 2.032 3.058", "Al -2.525 -2.032 3.058", "Cu 2.147 0 -3.911", "Cu 3.759 -2.043 -1.318", "Cu 3.759 2.043 -1.318"]}, "Mg on the Al site 4i (number 2)": {"place in the crystal, Å": [-1.45, -2.032, -0.025], "nearest atoms, from there": ["Mg 0.035 0 -0.041", "Cu -0.75 2.066 1.326", "Cu -0.75 -2.066 1.326", "Cu 1.485 -2.095 0.022", "Cu 1.485 2.095 0.022", "Cu -0.713 -2.088 -1.34", "Cu -0.713 2.088 -1.34", "Cu -2.376 0 -1.294", "Cu -2.402 0 1.38", "Al -0.522 0 2.84", "Al 2.943 0 0.053", "Al -0.576 0 -3.009", "Al 1.384 -2.024 -2.553", "Al 1.384 2.024 -2.553", "Al 1.496 2.02 2.599", "Al 1.496 -2.02 2.599", "Al -3.057 2.028 0.047", "Al -3.057 -2.028 0.047", "Al -0.002 -4.071 0.003", "Al -0.002 4.071 0.003", "Al -2.586 -2.039 -2.791", "Al -2.586 2.039 -2.791", "Cu 3.607 2.04 1.379", "Cu 3.607 -2.04 1.379", "Cu 3.657 2.039 -1.264", "Cu 3.657 -2.039 -1.264", "Al 3.41 0 -2.78"]}, "Mg on the Cu site 2a": {"place in the crystal, Å": [0.0, 0.0, 0.0], "nearest atoms, from there": ["Mg 0 0 0", "Cu -2.147 0 -1.37", "Cu 2.147 0 1.37", "Cu -2.203 0 1.294", "Cu 2.203 0 -1.294", "Al -1.615 -2.114 -0.03", "Al 1.615 2.114 0.03", "Al 1.615 -2.114 0.03", "Al -1.615 2.114 -0.03", "Al 0.097 0 2.761", "Al -0.097 0 -2.761", "Al -1.936 2.018 2.8", "Al -1.936 -2.018 2.8", "Al 1.936 2.018 -2.8", "Al 1.936 -2.018 -2.8", "Cu 0 -4.022 0", "Cu 0 4.022 0", "Al -2.009 -2.055 -3.028", "Al 2.009 2.055 3.028", "Al 2.009 -2.055 3.028", "Al -2.009 2.055 -3.028", "Al -4.532 0 0.023", "Al 4.532 0 -0.023", "Cu -3.831 -2.034 -1.323", "Cu 3.831 2.034 1.323", "Cu 3.831 -2.034 1.323", "Cu -3.831 2.034 -1.323"]}, "Mg on the Cu site 4i (number 1)": {"place in the crystal, Å": [-5.91, 0.0, -4.272], "nearest atoms, from there": ["Mg 0.04 0 -0.168", "Al 1.978 0 1.487", "Al -2.144 0 1.306", "Cu -2.169 0 -1.367", "Cu 1.668 -2.031 -0.049", "Cu 1.668 2.031 -0.049", "Al -0.791 -2.122 -1.505", "Al -0.791 2.122 -1.505", "Al -0.121 -2.095 1.734", "Al -0.121 2.095 1.734", "Cu 0.006 0 -2.743", "Al 2.528 0 -1.425", "Cu 1.68 2.017 -2.677", "Cu 1.68 -2.017 -2.677", "Cu -0.007 -4.036 -0.012", "Cu -0.007 4.036 -0.012", "Cu -2.235 2.032 2.934", "Cu -2.235 -2.032 2.934", "Cu 2.135 -2.035 3.007", "Cu 2.135 2.035 3.007", "Cu -4.349 0 -0.07", "Al -3.624 2.04 -1.374", "Al -3.624 -2.04 -1.374", "Al 1.372 0 4.302", "Al -1.531 0 4.261", "Al -2.23 0 -3.98"]}, "Mg on the Cu site 4i (number 2)": {"place in the crystal, Å": [-3.792, -2.032, -1.282], "nearest atoms, from there": ["Mg 0.043 0 0.112", "Cu -2.217 0 1.289", "Al 1.847 0 -1.813", "Al -0.212 -2.098 -1.571", "Al -0.212 2.098 -1.571", "Cu 1.675 -2.033 -0.092", "Cu 1.675 2.033 -0.092", "Cu -0.097 0 2.697", "Al -0.849 2.115 1.447", "Al -0.849 -2.115 1.447", "Al -2.327 0 -1.378", "Al 2.509 0 1.309", "Cu -0.447 0 -3.008", "Cu 1.565 2.012 2.517", "Cu 1.565 -2.012 2.517", "Cu -0.001 -4.054 0.028", "Cu -0.001 4.054 0.028", "Cu -2.121 -2.037 -2.996", "Cu -2.121 2.037 -2.996", "Cu -4.356 0 -0.058", "Al -3.676 2.042 1.261", "Al -3.676 -2.042 1.261", "Al -2.167 0 3.908", "Al 3.758 -2.048 -1.327", "Al 3.758 2.048 -1.327", "Al 1.821 0 4.101"]}}, "run_times": ["r²SCAN relaxation of the perfect crystal in our DFT code (10 atoms): 43 s on 8 vCPUs (AMD EPYC).", "r²SCAN relaxations from several starts, without symmetry, in our DFT code, 6 runs (80 atoms): 464 to 1,941 s each on 16 vCPUs (AMD EPYC, Intel Xeon, Intel Xeon 6975P-C, Intel Xeon Platinum 8488C).", "r²SCAN search for lower electronic states in our DFT code, 6 runs (80 atoms): 365 to 1,231 s each on 16 vCPUs (AMD EPYC, AMD EPYC 9755, Intel Xeon).", "PBEsol stresses of the perfect crystal, for its volume, in our DFT code (10 atoms): 108 s on 8 vCPUs (AMD EPYC).", "PBEsol search for lower electronic states in our DFT code, 6 runs (80 atoms): 257 to 739 s each on 16 vCPUs (AMD EPYC, AMD EPYC 9755, Intel Xeon, Intel Xeon 6975P-C).", "RPBE stresses of the perfect crystal, for its volume, in our DFT code (10 atoms): 80 s on 8 vCPUs (AMD EPYC).", "RPBE search for lower electronic states in our DFT code, 6 runs (80 atoms): 292 to 893 s each on 16 vCPUs (AMD EPYC 9755, Intel Xeon, Intel Xeon 6975P-C).", "r²SCAN relaxation in our DFT code, 2 runs (240 atoms): 198 to 258 s each on 16 vCPUs (AMD EPYC).", "r²SCAN residual resistivity in our DFT code, 15 runs (80 to 240 atoms): 145 to 1,295 s each on 16 vCPUs (AMD EPYC, AMD EPYC 9755, Intel Xeon, Intel Xeon 6975P-C, Intel Xeon Platinum 8488C).", "PBEsol residual resistivity in our DFT code, 6 runs (240 atoms): 263 to 638 s each on 16 vCPUs (AMD EPYC, AMD EPYC 9R45, Intel Xeon).", "RPBE residual resistivity in our DFT code, 4 runs (240 atoms): 352 to 1,361 s each on 16 vCPUs (AMD EPYC, Intel Xeon, Intel Xeon 6975P-C).", "LAK stresses of the perfect crystal, for its volume, in our DFT code (10 atoms): 170 s on 8 vCPUs (AMD EPYC).", "LAK residual resistivity in our DFT code, 2 runs (240 atoms): 726 to 879 s each on 16 vCPUs (AMD EPYC 9755, Intel Xeon 6975P-C).", "r²SCAN single point on the perfect supercell in our DFT code, 2 runs (80 to 240 atoms): 45 to 86 s each on 16 vCPUs (AMD EPYC).", "PBEsol single point on the perfect supercell in our DFT code (240 atoms): 87 s on 16 vCPUs (AMD EPYC).", "RPBE single point on the perfect supercell in our DFT code (240 atoms): 68 s on 16 vCPUs (AMD EPYC).", "r²SCAN stresses of the perfect crystal, for its volume, in our DFT code (10 atoms): 105 s on 8 vCPUs (AMD EPYC).", "r²SCAN relaxation in our DFT code, in which at least one calculation stopped for want of memory, 4 runs: 193 to 773 s each on 16 vCPUs (AMD EPYC, Intel Xeon, Intel Xeon Platinum 8488C).", "r²SCAN relaxation in our DFT code, 4 runs (240 atoms): 21 to 28 s each on one H100.", "RPBE residual resistivity in our DFT code, in which at least one calculation stopped for want of memory, 2 runs: 455 to 661 s each on 16 vCPUs (AMD EPYC 9755, Intel Xeon).", "RPBE residual resistivity in our DFT code, 2 runs (240 atoms): 34 to 35 s each on one H100.", "LAK residual resistivity in our DFT code, in which at least one calculation stopped for want of memory, 4 runs: 492 to 603 s each on 16 vCPUs (AMD EPYC 9755, Intel Xeon, Intel Xeon 6975P-C).", "LAK residual resistivity in our DFT code, 4 runs (240 atoms): 37 to 40 s each on one H100.", "r²SCAN residual resistivity in our DFT code, in which at least one calculation stopped for want of memory, 3 runs: 786 to 1,053 s each on 16 vCPUs (Intel Xeon, Intel Xeon 6975P-C).", "r²SCAN residual resistivity in our DFT code, 3 runs (240 atoms): 38 to 49 s each on one H100."]}